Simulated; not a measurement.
{"formula": "NiCr3O6", "space_group": "R3", "property": "magnetic ordering temperature, exchange couplings and magnons", "method": {"name": "r²SCAN+U (U = 2.4 eV on Ni and 1 eV on Cr) fit to collinear orders' energies, with a classical Monte Carlo", "program": "The DFT code and UppASD 6.0.2", "known_error": "On oxides and fluorides with a U it was mostly too low, and came within a quarter of the measured ordering temperature for 7 of 9 in our first test but only 1 of 11 in a second, where it gave 0.1 to 2 times the measured one, and it was far too high for a ferromagnetic iodide."}, "notes": ["These values belong to the calculated collinear order, which may well not be the real one, and another order would have others.", "The Curie–Weiss temperature is much rougher than an ordering temperature, and can have the wrong sign where couplings compete.", "A coupling's neighbours are the number of such pairs that an atom of its first site has, on average.", "With a U the couplings and magnons may still be too strong. Classical spins order too low, which can hide that in the temperature.", "An element's sites are numbered as they come in the structure.", "The remaining notes are on the crystal's structure and ground state.", "In our tests on oxides, the gap in r²SCAN with a U missed measured ones by 0.5 eV on average, and was about as often too wide as too narrow.", "r²SCAN+U can choose the wrong magnetic order, or give one to a crystal that really has none."], "caution": "Some of these results are doubtful; see the notes after them.", "structure": {"cell": {"a": 4.963, "c": 13.532}, "sites": [["Ni", "3a", 0, 0, 0], ["Cr", "3a", 0, 0, 0.1998], ["Cr", "3a", 0, 0, 0.5057], ["Cr", "3a", 0, 0, 0.7035], ["O", "9b", 0.0028, 0.6844, 0.1069], ["O", "9b", 0.0428, 0.3634, 0.2695]], "relaxed_in": "r²SCAN+U (U = 2.4 eV on Ni and 1 eV on Cr)", "starting_structure": "a calculated one from the Open Quantum Materials Database"}, "values": {"neel_temperature_K": null, "mean_field_temperature_K": null, "curie_weiss_temperature_K": 96, "model_keeps_the_order": null, "magnon_bandwidth_meV": null, "mean_spins_with_what_they_induce_μB": {"Ni": 2.0, "Cr1": 3.0, "Cr2": 2.0, "Cr3": 3.0}, "chief_couplings": [{"pair": "Ni–Cr1", "distance_Å": 2.7, "neighbours": 1, "spins": "parallel", "J_meV": -10.8}, {"pair": "Ni–Cr1", "distance_Å": 3.39, "neighbours": 3, "spins": "opposed", "J_meV": -9.6}, {"pair": "Cr1–Cr2", "distance_Å": 2.89, "neighbours": 3, "spins": "parallel", "J_meV": 2.8}, {"pair": "Cr1–Cr2", "distance_Å": 4.14, "neighbours": 1, "spins": "opposed", "J_meV": 5.5}, {"pair": "Cr2–Cr3", "distance_Å": 3.4, "neighbours": 3, "spins": "parallel", "J_meV": 26.4}, {"pair": "Ni–Cr2", "distance_Å": 3.6, "neighbours": 3, "spins": "opposed", "J_meV": -2.7}, {"pair": "Ni–Cr2", "distance_Å": 3.69, "neighbours": 3, "spins": "parallel", "J_meV": 4.9}, {"pair": "Cr1–Cr3", "distance_Å": 3.62, "neighbours": 3, "spins": "parallel", "J_meV": 1.9}, {"pair": "Ni–Cr3", "distance_Å": 4.01, "neighbours": 1, "spins": "opposed", "J_meV": -5.8}, {"pair": "Cr2–Cr2", "distance_Å": 4.96, "neighbours": 6, "spins": "parallel", "J_meV": -3.5}]}, "ground_state": {"method": "r²SCAN+U", "program": "dft", "energy_above_hull_meV_per_atom": 28, "magnetic_order": "antiferromagnetic"}, "notes_on_the_results": {"notes": ["The couplings are from the energies of collinear orders, with the relaxed crystal held. 23 runs were made, in cells of up to 20 atoms, of which 1 is left out, for moments that changed their sizes or directions. The k-meshes have 96 to 216 points.", "They are fitted to E = −Σ J e·e over pairs of unit vectors, so a positive J favours parallel spins. There are 16 couplings, out to 5.0 Å, which take in those of longer bonds. Of the couplings, 6 are too small to tell from none, and taken as none. The fit misses the energies by 1.7 meV per spin, where those energies span 64 meV per spin. So large a misfit could hide weak couplings that matter, so the results are rough.", "All of one atom's couplings add up to: Ni +46.6, Cr1 +26.4, Cr2 +83.9, Cr3 +90.9 meV. In such a sum each counts as positive where it favours this order. In the model, parallel spins lie 19 meV per spin above this order, with the structure held.", "Cooled in UppASD, the model ends in a spiral or canted state, 1.3 meV per spin below this order. That gain is 4.0% of the cooled state's energy. In that state the Ni–Cr1 pairs at 2.70 Å that are parallel in this order have a mean cosine of −0.48, and the Ni–Cr2 pairs at 3.69 Å that are parallel in this order have a mean cosine of 0.00. The gain is under twice what the fit misses its own energies by, so it doesn't show which state is really lower.", "In a classical Monte Carlo (UppASD) the cooled state orders at 141 K, against 294 K in mean field. Since that state isn't the collinear order that was calculated, neither of its temperatures is given as a value.", "With the same couplings, quantum spins that all had one S would have mean-field and Curie–Weiss temperatures (S + 1)/S times as large as these classical ones. But the model's moments differ in size, and if the real spins do too, no such factor holds."]}, "run_times": {"this_property": ["r²SCAN+U single point, 15 runs (20 atoms, spin-polarised): from 9 s (108 k-points) to 37 s (96 k-points) on 16 vCPUs (AMD EPYC), summing to 4.7 min.", "r²SCAN+U single point, 8 runs (10 atoms, 6×6×6 k-mesh, spin-polarised): 17 to 23 s each on 4 vCPUs (AMD EPYC), summing to 2.7 min.", "UppASD, classical Heisenberg Monte Carlo temperature scan with the model's ground state (8 spins and 48 couplings per cell, supercells of some thousands of spins): 54 s on 16 vCPUs (AMD EPYC).", "Together these used 1.7 vCPU-hours."]}}